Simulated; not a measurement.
{"formula": "SrUP2S8", "space_group": "P4_2/mbc", "property": "orbital make-up of the electronic states", "method": {"name": "r²SCAN+rVV10, with Löwdin's projections of the states", "program": "our DFT code", "known_error": "In our tests on 61 crystals, our DFT code and VASP agreed within 0.05 eV on a centre and 1 point on a share nine times in ten, but another choice of orbitals often changes a share by 10 to 60% of itself, and typically moves a centre by 0.1 eV, or by 0.3 for an early metal's d and 0.7 for a metal's p."}, "notes": ["Our DFT code projects the states on free atoms' orbitals, made orthogonal by Löwdin's method, and our own script averages over energy, so counts and shares are approximate.", "The remaining notes are on the crystal's structure and ground state.", "A partly filled 5f shell has several states in r²SCAN, and a calculation can end in one that is up to 0.1 eV per atom above the lowest, with another gap and another ranking of the magnetic orders.", "The ground state's moments on uranium are the spins alone, without the orbital moments that spin–orbit coupling brings. The real moments on uranium, and their order, may be quite different, or they may vanish.", "r²SCAN puts the filled 5f levels of uranium too high and the empty ones too low, so the real gap may be much wider than r²SCAN's.", "With spin–orbit coupling a gap in r²SCAN+rVV10 is usually too narrow, so it needn't be nearer the real one than the gap without.", "r²SCAN+rVV10 can choose the wrong magnetic order, or give one to a crystal that really has none."], "caution": "The crystal's structure or ground state is in some doubt; see the notes after the results.", "values": {"filled_shells": null, "shares_of_the_band_edges_percent": null}, "structure": {"cell": {"a": 11.01, "c": 9.586}, "sites": [["Sr", "4d", 0, 0.5, 0.25], ["U", "4b", 0, 0, 0.25], ["P", "8h", 0.0359, 0.2376, 0], ["S", "8h", 0.136, 0.0793, 0], ["S", "8h", 0.1369, 0.389, 0], ["S", "16i", 0.0707, 0.7684, 0.1754]], "relaxed_in": "r²SCAN+rVV10", "starting_structure": "a calculated one from the Materials Project"}, "ground_state": {"method": "r²SCAN+rVV10", "program": "our DFT code", "energy_above_hull_meV_per_atom": 0, "magnetic_order": "ferromagnetic", "kind_of_order_is_decided_in_this_method": false}, "notes_on_the_results": {"notes": ["A run for this analysis departs from the ground state's: a moment differs by 3.86 μB. So one of the two isn't converged, or they are in different states. For that reason its figures, which follow, don't count as the crystal's values. Filled states per atom, of the shells that this analysis covers, with their centre, and in brackets their mean energies around the 10% and the 90% mark: U 6d, 2.3 electrons at −4.66 eV (−13.32 to −1.44); U 5f, 2.8 electrons at −0.57 eV (−2.48 to −0.03); P 3p, 2.8 electrons at −7.97 eV (−13.15 to −4.50); S 3p, 4.6 electrons at −2.67 eV (−5.99 to −0.97). Energies are from the valence-band top, and states are counted down to −12 eV, or −17 for U 6d, P 3p and S 3p. A shell may have gaps between its marks, and a little weight in a distant band can pull either one far out. The d shell of U is wide enough to take in part of its neighbours' states, so its count can be too high. In reality the 5f states of U are much changed by spin–orbit coupling and by correlation, which are left out, so their figures are only a rough guide.", "A run for this analysis departs from the ground state's: a moment differs by 3.86 μB. So one of the two isn't converged, or they are in different states. For that reason its figures, which follow, don't count as the crystal's values. States within 0.3 eV of the valence-band top: 88% U 5f, 9% S 3p and 1% U 6d. The highest filled state itself is 83% U 5f, 12% S 3p and 3% U 6d. States within 0.3 eV of the conduction-band bottom: 86% U 5f, 8% S 3p, 2% U 6d and 3% in other orbitals. The lowest empty state itself is 85% U 5f, 8% S 3p, 3% U 6d, 1% Sr 4d and 3% in other orbitals. The analysis covers only Sr 4d, U 6d, U 5f, P 3p and S 3p, so any other shell, such as the s of Sr and U, counts among the other orbitals, however large its part. The other spin's edge lies 0.62 eV below the top and 0.89 eV above the bottom. The top and the bottom have the same spin. In reality the 5f states of U are much changed by spin–orbit coupling and by correlation, which are left out, so their figures are only a rough guide.", "The remaining notes are on the crystal's structure and ground state.", "The magnetic order is undecided, since the lowest states are too close to rank with confidence.", "Relaxing the crystal in its magnetic order failed or led to another order, so its structure is not its own minimum.", "A distortion to a lower symmetry shifts atoms by up to 0.02 Å, which is averaged out in the structure that is given.", "The ground state's band edges weren't searched for again with spin–orbit coupling, so its gap with that may be too wide."]}, "run_times": {"this_property": ["Our DFT code, r²SCAN+rVV10 single point with density of states, with its SCF unconverged, 4 runs (96 atoms, 80-point k-mesh for the density of states, spin-polarised): from 60 min (3×3×3 k-mesh) to 3.5 h (36 k-points) on 16 vCPUs (AMD EPYC), summing to 9.0 h.", "Our DFT code, r²SCAN+rVV10 single point with density of states, 4 runs (96 atoms, 80-point k-mesh for the density of states, spin-polarised): from 68 min (3×3×3 k-mesh) to 2.9 h (36 k-points) on 32 vCPUs, summing to 8.2 h.", "Together these used 405 vCPU-hours.", "Of these, the runs added for the analysis of the shells (methods run: r²SCAN+rVV10) used 212 vCPU-hours.", "Of these, the runs added for the analysis of the band edges (methods run: r²SCAN+rVV10) used 194 vCPU-hours.", "A calculation may also rest on runs that weren't added for it."]}}